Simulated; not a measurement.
{"formula": "In5Ge", "space_group": "Cmmm", "property": "phonon-limited electrical resistivity", "method": {"name": "An attempt at harmonic phonons and their coupling to the electrons by linear response in r²SCAN, without spin–orbit coupling", "program": "dft", "known_error": "In our tests, several metals that have been made had an imaginary phonon in PBEsol, and of the 48 that didn't, three had one in r²SCAN."}, "structure": {"cell": {"a": 4.587, "b": 16.835, "c": 3.958}, "sites": [["In", "2a", 0, 0, 0], ["In", "4i", 0, 0.3622, 0], ["In", "4j", 0, 0.1846, 0.5], ["Ge", "2c", 0.5, 0, 0.5]], "relaxed_in": "r²SCAN", "starting_structure": "a calculated one from the Alexandria database"}, "values": {"resistivity_300K_microohm_cm": null}, "ground_state": {"method": "r²SCAN", "program": "dft", "energy_above_hull_meV_per_atom": 102, "magnetic_order": "none"}, "notes_on_the_results": {"notes": ["No value is given. In r²SCAN it has an imaginary harmonic phonon, of 3.4i meV at q = (0, 0, 0.33) in the reciprocal axes of the cell that is given. The crystal may distort, or be held by its atoms' own motion, or the functional may be wrong. A mode this small can also come from too few k-points. In that phonon, In has 93% of the atoms' mean square displacement. That displacement is 67% along b and 33% along c. Of the mean square motion between In and its nearest neighbours (In and Ge), nearly all is across the bonds."]}, "run_times": {"this_property": ["r²SCAN single point, 2 runs (6 atoms): 3 s (64 k-points) and 15 s (576 k-points) on 4 vCPUs.", "r²SCAN relaxation, 2 runs (6 atoms): 29 s (256 k-points, 9 steps) and 40 s (576 k-points, 6 steps) on 4 vCPUs (Intel Xeon 6975P-C).", "r²SCAN DFPT electron–phonon coupling with its ground state, Boltzmann resistivity and Eliashberg equations, stopped early after an imaginary phonon (6 atoms, 405 k-points, 15-point q-mesh): 4.0 min on 60 vCPUs (Intel Xeon).", "Together these used 4.1 vCPU-hours."]}}